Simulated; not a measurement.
{"formula": "Sc6CoCu5", "space_group": "Immm", "property": "relaxed structure and formation energy", "method": {"name": "r²SCAN", "program": "dft", "known_error": "On magnetic metals in our tests, it missed measured formation enthalpies by 0.08 eV per atom and volumes by 2% on average. Its competing phases and elements may have used any of our builds. Put on one zero, their energies agreed within 0.13 meV per atom in nine of ten, but about one magnetic run in fifty ended in another state."}, "notes": ["A learned potential took the relaxation's first steps, and DFT finished it. No distortion of lower symmetry was looked for, except any that an order of spins or orbitals brings, so the crystal may be unstable against one.", "The hull is built from a list of measured and predicted phases of these elements, in the same method. Most of those were relaxed by a learned potential and then loosely by DFT, which in a few left the potential's cell as it was.", "In our tests the cohesive energies of 22 transition metals missed by 0.4 eV per atom on average, and a compound carries its elements' errors in proportion.", "The states at the Fermi level are averaged over about 0.1 eV.", "A label such as Sc1 counts that element's sites, in the structure's order.", "The formation energy is relative to hcp Sc (ferromagnetic in r²SCAN, unlike the real metal; the moments lower that metal by about 40 meV per Sc atom), ferromagnetic fcc Co (lower in r²SCAN than its usual form) and fcc Cu.", "Our list of phases has no other structure of this formula, so none was compared.", "r²SCAN puts the magnetic metals Cr, Fe and Co too low in energy beside many of their compounds, so one that has been made can seem unstable, most of all where that element is among its competing phases. In our tests, the formation energies of CoSb, Co₂P, Zr₂Co, HfCo₂, FeGe, FeSi and Cr₃Si lay about 0.1 to 0.2 eV per atom above measured ones, but those of Pt's alloys with Cr or Fe (CrPt₃, FePt, FePt₃ and Fe₃Pt) lay about as far below.", "r²SCAN can give a metal moments that are too large, or that the real one lacks, and can choose the wrong order."], "structure": {"cell": {"a": 4.551, "b": 6.465, "c": 13.666}, "sites": [["Sc", "4g", 0, 0.2443, 0], ["Sc", "8l", 0, 0.2532, 0.3356], ["Co", "2b", 0, 0.5, 0.5], ["Cu", "2c", 0.5, 0.5, 0], ["Cu", "4i", 0, 0, 0.1645], ["Cu", "4j", 0.5, 0, 0.3343]], "relaxed_in": "r²SCAN", "before_relaxation": {"source": "a calculated one from the Alexandria database", "space_group": "Immm", "cell": {"a": 4.562, "b": 6.513, "c": 13.684}, "sites": [["Sc", "4g", 0, 0.2409, 0], ["Sc", "8l", 0, 0.255, 0.3375], ["Co", "2b", 0, 0.5, 0.5], ["Cu", "2c", 0.5, 0.5, 0], ["Cu", "4i", 0, 0, 0.1685], ["Cu", "4j", 0.5, 0, 0.3346]]}}, "values": {"formation_energy_eV_per_atom": -0.267, "energy_above_hull_meV_per_atom": 11, "cohesive_energy_eV_per_atom": 4.3, "band_gap_eV": 0.0, "states_at_fermi_level_per_eV_per_atom": 0.64, "unenhanced_sommerfeld_coefficient_mJ_per_K2_per_mol_of_atoms": 1.51, "density_g_per_cm3": 5.34, "volume_Å3_per_atom": 16.75, "magnetic_order": "antiferromagnetic", "kind_of_order_is_decided_in_this_method": true, "net_moment_μB_per_formula_unit": 0.0, "dimensions_of_bonding": 3, "is_polar": false, "nearest_neighbours_Å": {"Sc–Cu": 2.75, "Sc–Co": 2.76}, "neighbours": {"Sc1": "6 Cu (2 at 2.75, 2 at 2.80 and 2 at 2.81 Å), 2 Co at 2.77 Å and 6 Sc (1 at 3.16, 4 at 3.20 and 1 at 3.31 Å)", "Sc2": "1 Co at 2.76 Å, 7 Cu at 2.78 to 2.85 Å and 6 Sc at 3.19 to 3.27 Å", "Co": "8 Sc (4 at 2.76 and 4 at 2.77 Å) and 6 Cu (4 at 3.20 and 2 at 3.23 Å)", "Cu1": "8 Sc (4 at 2.78 and 4 at 2.81 Å), 4 Cu at 3.21 Å and 2 Co at 3.23 Å", "Cu2": "8 Sc (2 at 2.75, 4 at 2.78 and 2 at 2.85 Å), 2 Co at 3.20 Å and 4 Cu (2 at 3.23 and 2 at 3.25 Å)", "Cu3": "8 Sc (6 at 2.80 and 2 at 2.82 Å) and 6 Cu (2 at 3.21, 2 at 3.23 and 2 at 3.25 Å)"}, "lowest_mixture_of_other_formulas": [{"formula": "ScCu", "space_group": "Pm-3m", "share_of_atoms": 0.5, "formation_energy_eV_per_atom": -0.27, "structure_is_from": "the Materials Project"}, {"formula": "Sc3CoCu2", "space_group": "P4/mmm", "share_of_atoms": 0.5, "formation_energy_eV_per_atom": -0.286, "structure_is_from": "OQMD"}], "energy_above_that_mixture_meV_per_atom": 11}, "notes_on_the_results": {"notes": ["The relaxed crystal is itself among the listed phases, one from Alexandria."]}, "run_times": {"relaxation_and_ground_state": ["The learned potential PET-OMat, first guess at the structure, which DFT may not use (12 atoms): 12 s on 4 vCPUs (AMD EPYC).", "r²SCAN single point, 2 runs (12 atoms): 17 s (240 k-points, light settings) and 19 s (48 k-points, spin-polarised) on 4 vCPUs (AMD EPYC).", "r²SCAN single point, 11 runs (spin-polarised): from 11 s (12 atoms, 240 k-points, light settings) to 83 s (24 atoms, 288 k-points) on 16 vCPUs (AMD EPYC), summing to 5.7 min.", "r²SCAN relaxation, 2 runs (spin-polarised): 26 s (12 atoms, 192 k-points, 5 steps) and 62 s (24 atoms, 120 k-points, 4 steps) on 16 vCPUs (AMD EPYC).", "r²SCAN single point with band energies (24 atoms, 288 k-points, bands at 178 k-points, spin-polarised): 2.9 min on 16 vCPUs (AMD EPYC).", "Together these used 2.7 vCPU-hours."]}}